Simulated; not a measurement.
{"formula": "PbTiO3", "space_group": "P4mm", "property": "barrier to an ion's migration", "of": {"ion": "Pb", "charge": 2, "mechanism": "vacancy", "path": "the easiest that leads in all three directions"}, "method": {"name": "r²SCAN in a supercell, on paths from nudged elastic bands in the learned potential PET-MAD", "program": "The DFT code, with UPET 0.3.1 and ASE 3.30 for the paths", "known_error": "For doubly charged ions in crystals without moments we have compared only four barriers with measurements, which plain r²SCAN missed by 0.1 to 0.3 eV, three of them too low; the highest of those barriers is about 2.7 eV."}, "notes": ["The barrier is the least energy, above the lowest form of one isolated vacancy, at which the hops that were found join into one network in three directions. The energy to make the vacancy, its binding to other defects, and zero-point motion are left out.", "The supercell has 80 atoms and repeats every 10.9 Å, with the crystal's lattice held. The vacancy is made by removing Pb²⁺, against a uniform background charge, so no polaron goes with it.", "The potential's own values and the size corrections come from structures that the learned potential PET-MAD relaxed and DFT didn't. The potential was trained on r²SCAN, and has no notion of charge.", "Each energy has its own size correction, for the strain between the defect and its periodic copies, which the potential finds in a cell of 320 atoms. By a sum over point charges, the charge's interaction with its copies makes the barrier too high by about 1.0 eV divided by the static permittivity, which wasn't calculated.", "Fixed settings of the search for hops, unless a run says otherwise: BFGS relaxes the defect's forms to 0.015 eV/Å or for 150 steps, whichever comes first. A band starts with 5 to 9 images between its ends, and has springs of 1 eV/Å² and the improved tangent. FIRE moves it to 0.3 eV/Å or for 25 steps, and then, with its top image climbing and looser limits for the others, to 0.04 eV/Å or for 80 steps. A band that passes a resting place is split there. A top image that hasn't settled is then moved on its own, by BFGS. A hop is given up if its ends relax to other places, if over 0.12 eV/Å is left on its top image, or if an atom jumps over 2.2 Å between images. In a larger cell BFGS relaxes each form and saddle to 0.01 eV/Å or for 110 steps, with a saddle kept from moving along its band. Any band still running 120 minutes into the search is stopped, and so is any relaxation at 180 minutes.", "Fixed settings of DFT's correction of a hop: it takes up to 10 quasi-Newton steps, which start from the potential's force constants and move no atom over 0.2 Å. They end once the next is predicted to change the energy by under 0.02 eV, or 0.06 after the last that is allowed, and that change is added. A saddle whose first forces reach 0.15 eV/Å (rms) is also tested by a step off it.", "The values leave out spin–orbit coupling.", "The remaining notes are on the crystal's structure and ground state.", "The gap in r²SCAN is typically 20 to 30% too narrow, by our tests."], "caution": "Some of these results are doubtful; see the notes after them.", "values": {"barrier_in_all_three_directions_eV": 4.99, "hops_calculated_in_DFT": [{"between": "two Pb sites", "length_Å": 4.49, "direction": "along c", "saddle_above_the_lowest_form_eV": 4.99}], "neighbours_of_the_moving_ion": {"at_the_limiting_saddle": "4 O at 2.26 Å and 4 Ti at 2.94 Å", "nearest_other_atom_there": "O at 3.51 Å", "nearest_O_there_had_they_not_moved": "1.93 Å", "nearest_O_when_it_is_on_its_lattice_site": "8 at 2.48 to 2.81 Å"}, "size_correction_in_the_barrier_eV": 0.03, "by_the_learned_potential_alone": {"barrier_in_all_three_directions_eV": 4.58, "energies_along_the_limiting_hop_without_size_correction_eV": [0.0, 0.32, 1.48, 3.53, 4.55, 3.47, 1.93, 1.16, 0.77, 0.35, 0.0], "limiting_hop_bows_by_Å": 0.0}}, "structure": {"cell": {"a": 3.842, "c": 4.486}, "sites": [["Pb", "1a", 0, 0, 0], ["Ti", "1b", 0.5, 0.5, 0.4515], ["O", "1b", 0.5, 0.5, 0.8396], ["O", "2c", 0.5, 0, 0.3486]], "relaxed_in": "r²SCAN", "starting_structure": "a measured one from the Crystallography Open Database"}, "ground_state": {"method": "r²SCAN", "program": "dft", "energy_above_hull_meV_per_atom": 0, "magnetic_order": "none"}, "notes_on_the_results": {"notes": ["For the vacancy, DFT's energy is that of a structure which the potential relaxed and DFT didn't, since DFT's forces on it were already small. The path also needs 1 other kind of hop, with a lower saddle, which this calculation left to the potential.", "On the potential's vacancy and saddle, r²SCAN found forces of 0.63 eV/Å (rms). Relaxing the saddle in r²SCAN moved atoms by up to 0.21 Å. That took 3 steps for the saddle.", "The easiest path, which crosses the crystal in the ab plane, takes 2.27 eV, by a calculation that rests partly on structures which only the potential relaxed.", "The potential's own barrier is rough, as any over 3 eV is, since a potential learns few cells that are so squeezed.", "In the supercell the potential has 2.38 eV for the saddle that limits its own easiest path, and on the same structures, with no atom moved, a second potential, PET-OMat, has 2.26 eV.", "The search follows a limited number of forms and hops, and can miss a lower path. Of 4 candidate hops, 2 were followed to a saddle.", "The remaining notes are on the crystal's structure and ground state.", "Its cell's c ends 8% longer than in the measured structure from which it began, which is beyond the usual error."]}, "run_times": {"this_property": ["The learned potential PET-MAD, relaxations and nudged elastic bands for a vacancy's hops (79 atoms, at least 2 paths, minima and saddles relaxed again with 319 atoms): 2.5 min on 16 vCPUs (Intel Xeon).", "The learned potential PET-MAD, finite-difference Hessian to precondition DFT's steps, 2 runs (79 atoms): 61 s to 1.8 min each on 4 vCPUs (AMD EPYC).", "r²SCAN single point, 6 runs (79 atoms, 1 k-point, charged cell): 46 to 91 s each on 4 vCPUs (Intel Xeon), summing to 5.7 min.", "Together these used 74 vCPU-minutes."]}}